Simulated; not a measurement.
{"formula": "YIrSi3", "space_group": "I4mm", "property": "Seebeck coefficient against doping and temperature", "of": {"carriers": "holes"}, "method": {"name": "Boltzmann equation at a constant relaxation time, on r²SCAN's bands with spin–orbit coupling", "program": "The DFT code and BoltzTraP2 26.3.1", "known_error": "In our tests on six undoped semimetals at 300 K, it had the wrong sign in four, and missed the measured coefficients by 9 to 177 μV/K. In later tests with the DFT code on ScAs and WSi₂, whose bands overlap by over 1 eV, it had the right signs, and missed their small coefficients by up to 7 μV/K. Our only test on a doped crystal whose bands overlap by over 0.1 eV in r²SCAN was Cu₃SbSe₄, which is really a semiconductor, and there it missed measured coefficients by up to 340 μV/K."}, "notes": ["Each mass is that of one parabolic band with as many holes and the same conductivity or Seebeck coefficient. Those are of the holes alone, and count the undoped crystal's own among them.", "The values without an axis are for grains of all orientations side by side.", "While one sign of carrier conducts, the coefficient depends on how the relaxation time changes with energy, and not on its length. The second set of values has scattering in proportion to the density of states, which in doped crystals missed measurements by more, nearly always falling short, and sometimes had the wrong sign. Among undoped semimetals it had the measured sign in CoSi, NbP, NbAs, TaAs and ScAs, but on r²SCAN's bands not in Fe₂VAl.", "Doping only moves the Fermi level in the static crystal's bands, which is crude at 10²¹ per cm³. Phonon drag and polarons are left out, and whether the crystal can be so doped or so heated isn't calculated."], "caution": "Some of these results are doubtful; see the notes after them.", "values": {"net_doping_per_cm3": [1e+18, 1e+19, 1e+20, 1e+21], "seebeck_coefficient_microvolt_per_K": {"300 K": [2, 2, 2, 2], "600 K": [3, 3, 3, 4], "900 K": [4, 4, 4, 5]}, "seebeck_coefficient_with_scattering_by_density_of_states_microvolt_per_K": {"300 K": [8, 8, 8, 4], "600 K": [11, 11, 11, 8], "900 K": [14, 14, 13, 10]}, "seebeck_coefficient_by_axis_microvolt_per_K": {"a": {"300 K": [1, 1, 1, 1], "600 K": [1, 1, 1, 2], "900 K": [0, 0, 1, 2]}, "c": {"300 K": [4, 4, 4, 3], "600 K": [8, 8, 7, 7], "900 K": [12, 12, 12, 11]}}, "conductivity_over_relaxation_time_1e18_per_ohm_m_s": {"300 K": [340, 340, 340, 340], "600 K": [340, 340, 340, 340], "900 K": [340, 340, 340, 340]}, "conductivity_over_relaxation_time_by_axis_1e18_per_ohm_m_s": {"a": {"300 K": [330, 330, 330, 340], "600 K": [340, 340, 340, 340], "900 K": [340, 340, 340, 340]}, "c": {"300 K": [340, 340, 340, 350], "600 K": [340, 340, 340, 350], "900 K": [340, 340, 340, 350]}}, "undoped_seebeck_coefficient_microvolt_per_K": {"300 K": 2, "600 K": 3, "900 K": 4}, "undoped_seebeck_coefficient_with_scattering_by_density_of_states_microvolt_per_K": {"300 K": 8, "600 K": 11, "900 K": 14}, "undoped_seebeck_coefficient_by_axis_microvolt_per_K": {"a": {"300 K": 1, "600 K": 1, "900 K": 0}, "c": {"300 K": 4, "600 K": 8, "900 K": 12}}, "undoped_conductivity_over_relaxation_time_1e18_per_ohm_m_s": {"300 K": 340, "600 K": 340, "900 K": 340}, "undoped_conductivity_over_relaxation_time_by_axis_1e18_per_ohm_m_s": {"a": {"300 K": 330, "600 K": 340, "900 K": 340}, "c": {"300 K": 340, "600 K": 340, "900 K": 340}}, "undoped_carriers_of_each_sign_per_cm3": {"300 K": 3.4e+21, "600 K": 3.4e+21, "900 K": 3.5e+21}, "fermi_level_below_the_valence_band_top_eV": {"300 K": [0.68, 0.68, 0.68, 0.75], "600 K": [0.68, 0.68, 0.68, 0.75], "900 K": [0.68, 0.68, 0.69, 0.75]}, "conductivity_mass_in_electron_masses": {"300 K": [0.66, 0.66, 0.66, 0.65], "600 K": [0.66, 0.66, 0.66, 0.65], "900 K": [0.66, 0.66, 0.66, 0.66]}, "seebeck_mass_in_electron_masses": {"300 K": [1.3, 1.3, 1.2, 1.1], "600 K": [1.2, 1.2, 1.2, 1.1], "900 K": [1.1, 1.1, 1.1, 1.1]}, "highest_power_factor_over_relaxation_time_1e10_W_per_m_K2_s": {"300 K": 0.14, "600 K": 0.44, "900 K": 0.81}, "doping_at_that_power_factor_per_cm3": {"300 K": 1e+20, "600 K": 1e+21, "900 K": 1e+21}, "seebeck_coefficient_at_that_power_factor_microvolt_per_K": {"300 K": 2, "600 K": 4, "900 K": 5}, "overlap_of_these_bands_eV": 1.92}, "structure": {"cell": {"a": 4.173, "c": 9.785}, "sites": [["Y", "2a", 0, 0, 0], ["Ir", "2a", 0, 0, 0.3452], ["Si", "2a", 0, 0, 0.5826], ["Si", "4b", 0, 0.5, 0.2329]], "relaxed_in": "r²SCAN", "starting_structure": "a calculated one from the Materials Project"}, "ground_state": {"method": "r²SCAN", "program": "dft", "energy_above_hull_meV_per_atom": 5, "magnetic_order": "none"}, "notes_on_the_results": {"notes": ["The undoped crystal's own electrons and holes change the coefficient by 10 μV/K or more up to 10²¹ per cm³ at 300 K, up to 10²¹ at 600 K and up to 10²¹ at 900 K, and the second set's often at heavier doping and lower temperature too. Those values hang on the overlap, and on giving electrons and holes the same relaxation time. HSE06 gives these bands no gap.", "The bands have an overlap of 1.92 eV, against an overlap of 1.90 eV without spin–orbit coupling. A narrow gap or an overlap can change much with the method, and these results with it.", "Within 0.3 eV of their top, the valence bands have maxima at a point near k = (0.04, 0.04, 1) (one valley, with one spin), at a point near k = (0.25, 0, 1) (4 valleys, with one spin, 0.08 eV lower) and at a point near k = (0.26, 0, 0.99) (4 valleys, with one spin, 0.13 eV lower). Here k is in the reciprocal axes of the conventional cell. Valleys with a barrier of under 15 meV between them count as one. Where the coupling parts the spins, a valley that is named for a point may lie beside it.", "BoltzTraP2 interpolated the bands from 820 k-points that symmetry leaves distinct, and misses further points in and around the overlap by about 4 meV.", "If the real crystal has a gap, even HSE06 may leave it too narrow or closed, since the structure was relaxed without one, which can move the bonds that set it.", "The undoped values hang on the overlap, and the coefficient above all on the assumption that electrons and holes have the same relaxation time.", "The highest power factor is sought among the dopings of 10¹⁷ to 10²¹ per cm³ that give the coefficient the carriers' own sign, and leave the Fermi level within 0.5 eV of the overlap. At 600 and 900 K it is still rising at one of those limits. At 300, 600 and 900 K its coefficient is under 100 μV/K in size, so the carriers' own conduction of heat would leave a poor thermoelectric."]}, "run_times": {"this_property": ["r²SCAN+SOC single point with band energies, 4 runs (5 atoms, 600 k-points): from 12 s (bands at 60 k-points) to 24 s (bands at 277 k-points) on 16 vCPUs (AMD EPYC), summing to 79 s.", "BoltzTraP2, band interpolation and Boltzmann transport (5 atoms, 12 bands, 820 irreducible k-points): 44 s on 4 vCPUs (Intel Xeon).", "BoltzTraP2, band interpolation and search for valleys (5 atoms, 12 bands, 820 irreducible k-points): 38 s on 4 vCPUs (Intel Xeon).", "Together these used 27 vCPU-minutes."]}}